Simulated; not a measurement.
{"formula": "Nb2Ir2SnGe", "space_group": "Pm", "property": "band gap", "method": {"name": "HSE06, without phonons or spin–orbit coupling, but for the values that name the coupling", "program": "dft", "known_error": "In our tests on nine compounds of Pd, Pt or Ir without moments, none an oxide, fluoride or chloride, HSE06 missed the measured gap by 0.3 eV on average, either way."}, "notes": ["In our tests on eight semiconductors of Ru or Ir, HSE06's gaps were 0.3 eV wider than measured on average, and r²SCAN's were the nearer in six.", "The change that spin–orbit coupling makes to the gap is from HSE06 made self-consistent with it.", "Coordinates of k are in the reciprocal axes of the conventional cell."], "values": {"band_gap_eV": 1.22, "gap_type": "indirect", "valence_top_at": "zone-boundary point k = (0.5, 0.5, −0.5)", "conduction_bottom_at": "zone-boundary point k = (0, 0.5, 0)", "least_direct_gap_eV": 1.55, "least_direct_gap_at": "Γ", "band_gap_with_spin_orbit_eV": 1.2, "least_direct_gap_with_spin_orbit_eV": 1.48}, "structure": {"cell": {"a": 10.559, "b": 4.308, "c": 10.571, "beta": 109.48}, "sites": [["Nb", "1a", 0, 0, 0], ["Nb", "1a", 0.2442, 0, 0.752], ["Nb", "1a", 0.4945, 0, 0.4897], ["Nb", "1a", 0.7496, 0, 0.2473], ["Nb", "1b", 0.1217, 0.5, 0.3664], ["Nb", "1b", 0.37, 0.5, 0.1227], ["Nb", "1b", 0.6263, 0.5, 0.8763], ["Nb", "1b", 0.8697, 0.5, 0.6218], ["Ir", "1a", 0.2433, 0, 0.9992], ["Ir", "1a", 0.4975, 0, 0.7479], ["Ir", "1a", 0.7404, 0, 0.4909], ["Ir", "1a", 0.9997, 0, 0.2433], ["Ir", "1b", 0.1199, 0.5, 0.6294], ["Ir", "1b", 0.3699, 0.5, 0.3643], ["Ir", "1b", 0.6293, 0.5, 0.1282], ["Ir", "1b", 0.878, 0.5, 0.8781], ["Sn", "1a", 0.4976, 0, 0.9995], ["Sn", "1a", 0.7478, 0, 0.7469], ["Sn", "1a", 0.9971, 0, 0.4964], ["Sn", "1b", 0.3703, 0.5, 0.6204], ["Ge", "1a", 0.247, 0, 0.2459], ["Ge", "1b", 0.1215, 0.5, 0.8748], ["Ge", "1b", 0.6215, 0.5, 0.37], ["Ge", "1b", 0.8742, 0.5, 0.1228]], "relaxed_in": "r²SCAN", "starting_structure": "a calculated one from the Open Quantum Materials Database"}, "ground_state": {"method": "r²SCAN", "program": "dft", "energy_above_hull_meV_per_atom": 16, "band_gap_eV": 0.79, "band_gap_with_spin_orbit_eV": 0.77, "magnetic_order": "none"}, "run_times": {"this_property": ["HSE06 single point with band energies (24 atoms, 48 k-points, bands at 7 k-points): 1.7 min on 32 vCPUs (AMD EPYC).", "HSE06 single point with band energies (24 atoms, 12 k-points, bands at 1 k-point): 35 s on 16 vCPUs (AMD EPYC).", "HSE06+SOC single point with band energies (24 atoms, 12 k-points, bands at 1 k-point): 3.2 min on 32 vCPUs (AMD EPYC).", "Together these used 2.8 vCPU-hours."]}}